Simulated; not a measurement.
{"formula": "Co2MnSi", "space_group": "Fm-3m", "property": "relaxed structure and ground state", "method": {"name": "AM05", "program": "VASP 6.6.1", "in_general": "The crystal is relaxed with density functional theory in VASP, a plane-wave PAW code, using AM05, a GGA functional, with spin. DFT starts from a learned potential's guess (PET-MAD or PET-OMat) where that lies near the starting structure, and from the starting structure too where the guess goes far. A few collinear magnetic orders are tried wherever a moment survives, and the relaxation keeps the starting symmetry unless such an order lowers it. All this is at 0 K, for perfectly ordered crystals, without zero-point energy, spin–orbit coupling, a Hubbard U or long-range dispersion forces. VASP gives the energies, forces and stresses, and our own optimiser moves the atoms and the cell, with the stress corrected for the finite cutoff."}, "structure": {"cell": {"a": 5.553}, "sites": [["Co", "8c", 0.25, 0.25, 0.25], ["Mn", "4a", 0, 0, 0], ["Si", "4b", 0.5, 0.5, 0.5]], "relaxed_in": "AM05", "starting_structure": "a calculated one from the Materials Project", "before_relaxation": {"space_group": "Fm-3m", "cell": {"a": 5.585}, "sites": [["Co", "8c", 0.25, 0.25, 0.25], ["Mn", "4a", 0, 0, 0], ["Si", "4b", 0.5, 0.5, 0.5]]}}, "values": {"volume_Å3_per_atom": 10.7, "density_g_per_cm3": 7.79, "formation_energy_eV_per_atom": -0.488, "band_gap_eV": 0.0, "magnetic_order": "ferromagnetic", "net_spin_moment_μB_per_formula_unit": 5.0, "largest_atomic_spin_moment_μB": 2.83}, "notes_on_the_results": {"notes": ["Relaxed Co₂MnSi: space group Fm-3m, 4 atoms in the primitive cell, 10.70 Å³ per atom, 7.79 g/cm³", "Neighbours: Co has 4 Si at 2.40 Å, 4 Mn at 2.40 Å and 6 Co at 2.78 Å. Mn has 8 Co at 2.40 Å and 6 Si at 2.78 Å. Si has 8 Co at 2.40 Å and 6 Mn at 2.78 Å. The shortest Mn–Mn distance is 3.93 Å and Si–Si 3.93 Å.", "Formation energy: −0.488 eV per atom, from ferromagnetic hcp Co (space group P6_3/mmc), fcc Mn (space group Fm-3m, not its usual form) and Si (space group Fd-3m).", "Magnetism: ferromagnetic, with a net moment of 5.00 μB per formula unit (μ₀M = 1.361 T). The moments within atomic spheres, whose radii are about 0.4 of each atom's shortest bond and so grow with it, are Co 1.07, Mn 2.83, Si −0.04 μB.", "This is the lowest state found from nine collinear starts. On the structure relaxed from parallel spins, rougher runs with fewer k-points give the states these energies in meV per Co or Mn atom, by the share of pairs that are opposed: parallel, 0; 1/4 of Co–Mn at 2.40 Å, 1/3 of Co–Co at 2.78 Å and half of Mn–Mn at 3.93 Å (0.7 μB on Co), +100; 1/4 of Co–Mn at 2.40 Å, half of Co–Co at 2.78 Å and half of Mn–Mn at 3.93 Å (0.5 μB on Co), +119. With each relaxed and with the full k-points, the best other state of this shape lies 118 meV per Co or Mn atom higher. One opposed order ends in a cell of another shape, which differs from this one by a strain of up to 15%, and lies 66 meV per Co or Mn atom above this state. That isn't a coupling of the spins, and isn't counted as one. An order that turns over less often, as with two layers up and two down, or unevenly, as with one spin in four, lies closer to parallel spins, at +100 meV per Co or Mn atom in the rougher runs, but isn't counted as the best other state. The list leaves out further states, from +128 up.", "Band gap (AM05): none, so it is a metal. Its electrons could fill whole bands, but these overlap the next by at least 1.54 eV. The density of states at the Fermi level, averaged over about 0.1 eV, is 0.30 per eV per atom. Its spin polarisation is 100%, in favour of the majority spin. It is a half-metal: the minority spin has a gap of 0.66 eV, with the Fermi level 0.39 eV above the gap's lower edge."]}, "run_times": {"this_calculation": ["VASP, AM05 single point, 11 runs: from 19 s (4 atoms, 5×5×5 k-mesh, spin-polarised, light settings) to 2.0 min (8 atoms, 500 k-points, spin-polarised) on 16 vCPUs, summing to 11 min.", "VASP, AM05 single point (16 atoms, 128 k-points, spin-polarised, light settings): 2.1 min on 32 vCPUs (Intel Xeon).", "The learned potential PET-OMat, finite-difference Hessian to precondition DFT's relaxation, 6 runs: from 7 s (4 atoms) to 10 s (8 atoms) on 4 vCPUs (AMD EPYC), summing to 55 s.", "VASP, AM05 relaxation, 6 runs (spin-polarised): from 75 s (4 atoms, 432 k-points, 3 steps) to 7.9 min (8 atoms, 216 k-points, 9 steps) on 16 vCPUs, summing to 25 min.", "VASP, AM05 single point with band energies (4 atoms, 14×14×14 k-mesh, bands at 113 k-points, spin-polarised): 82 s on 16 vCPUs (AMD EPYC).", "Together these used 11 vCPU-hours."]}}